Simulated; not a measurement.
{"formula": "BaBrCl", "space_group": "Pnma", "property": "surface energy and band edges", "of": {"face": "(1 0 1)", "termination": "Br, with Ba at 0.62 Å beneath it as cut"}, "method": {"name": "r²SCAN+rVV10 on a slab, with HSE06 for the band edges that are marked so", "program": "dft", "known_error": "In our tests on ten faces, ionisation energies were on average 0.4 eV off in HSE06 and 0.8 in r²SCAN, and up to 1.1 and 1.7 too low (MgO), and seven faces' affinities 0.3 and 0.4 eV off on average, and up to 0.9 and 1.2; the surface energy is untested."}, "notes": ["The band edges are the crystal's own, and leave out the face's states in the gap.", "The slab is bare and stoichiometric. A learned potential (PET-OMat) chose its cut and starting positions, from which r²SCAN+rVV10 relaxed it, with its middle held. A reconstruction may have been missed.", "The remaining notes are on the crystal's structure and ground state.", "The gap of a halide in r²SCAN+rVV10 is typically 25 to 35% too narrow, by our tests."], "caution": "Some of these results are doubtful; see the notes after them.", "structure": {"cell": {"a": 7.928, "b": 4.918, "c": 9.944}, "sites": [["Ba", "4c", 0.23, 0.25, 0.1059], ["Br", "4c", 0.1432, 0.25, 0.4202], ["Cl", "4c", 0.5156, 0.25, 0.661]], "relaxed_in": "r²SCAN+rVV10", "starting_structure": "a calculated one from the Materials Project", "slab": {"atoms": 36, "thickness_A": 18.6, "surface_cell": {"a": 4.92, "b": 12.72, "gamma": 90.0}}}, "values": {"surface_energy_J_per_m2": 0.43, "ionisation_energy_eV": 7.22, "electron_affinity_eV": 2.01, "ionisation_energy_hse06_eV": 7.7, "electron_affinity_hse06_eV": 1.73, "gap_at_face_eV": 4.53, "filled_surface_states_above_valence_top_eV": 0.68, "tensile_surface_stress_averaged_over_directions_N_per_m": 0.1, "outer_atoms_move_out_from_slab_middle_A": {"Br": -0.01}}, "ground_state": {"method": "r²SCAN+rVV10", "program": "dft", "energy_above_hull_meV_per_atom": 82, "magnetic_order": "none"}, "notes_on_the_results": {"notes": ["Relaxing moves Br atoms by up to 1.2 Å, so the values are of a face that has rearranged, and may no longer end as it was cut.", "The cut breaks 9.6 Ba–Br (3.20 to 3.29 Å) bonds per nm², besides 6.4 Ba–Cl (3.94 Å) contacts, for the two new faces together.", "Another cut of this face gives 0.4 J/m².", "The remaining notes are on the crystal's structure and ground state.", "The crystal lies 82 meV per atom above another structure of this formula, one from the Materials Project in space group Pnma too but with its atoms arranged differently."]}, "run_times": {"this_property": ["The learned potential PET-OMat, first guess at the structure, which DFT may not use (12 atoms): 9 s on 4 vCPUs (Intel Xeon).", "The learned potential PET-OMat, screening and relaxations of candidate slabs, 3 runs (at most 128 atoms): from 46 s (1 face) to 4.2 min (13 faces) on 16 vCPUs (AMD EPYC), summing to 6.1 min.", "r²SCAN+rVV10 relaxation in a fixed cell (24 atoms, 12 k-points, cell with vacuum, 6 steps): 48 s on 4 vCPUs (AMD EPYC).", "r²SCAN+rVV10 relaxation in a fixed cell, 7 runs (cell with vacuum): from 14 s (24 atoms, 8 k-points, 6 steps) to 35 s (36 atoms, 12 k-points, 5 steps) on 16 vCPUs (AMD EPYC), summing to 2.6 min.", "r²SCAN+rVV10 single point, 8 runs: from 5 s (12 atoms, 45 k-points) to 34 s (24 atoms, 15 k-points, cell with vacuum) on 4 vCPUs, summing to 2.3 min.", "r²SCAN+rVV10 single point, 7 runs (cell with vacuum): from 6 s (24 atoms, 15 k-points) to 22 s (24 atoms, 10 k-points) on 16 vCPUs, summing to 98 s.", "r²SCAN+rVV10 single point with band energies, 4 runs (36 atoms, cell with vacuum): from 29 s to 53 s (both of those: 10 k-points, bands at 18 k-points) on 16 vCPUs, summing to 2.9 min.", "r²SCAN+rVV10 single point with band energies, 2 runs (12 atoms, bands at 1 k-point): 7 s (16 k-points) and 8 s (45 k-points) on 4 vCPUs (Intel Xeon).", "HSE06 single point with band energies (12 atoms, 16 k-points, bands at 1 k-point): 10 s on 16 vCPUs (AMD EPYC).", "HSE06 single point, 4 runs (24 atoms, cell with vacuum): from 24 s to 49 s (both of those: 3 k-points) on 16 vCPUs, summing to 2.4 min.", "Together these used 4.4 vCPU-hours.", "These runs were for 4 cuts of its faces together."]}}